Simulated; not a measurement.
{"formula": "Ca6P3N", "space_group": "R-3", "property": "refractive index and optical absorption", "method": {"name": "r²SCAN+rVV10 by independent particles, moved to HSE06's gap, without excitons, local fields, phonons or spin–orbit coupling", "program": "dft", "known_error": "In our tests on 54 crystals with direct gaps over 1.2 eV, it missed the refractive index measured below the gap by 3% on average, while Abbe numbers were about a quarter too high, and absorption near the edge was often only half the measured."}, "notes": ["The onsets share the error of HSE06's gap. In our tests on 150 semiconductors to which it gave 1 to 4 eV, HSE06 missed the measured gap by 0.3 eV on average, and was up to about 1 eV too narrow in ionic ones.", "The remaining notes are on the crystal's structure and ground state.", "The gap in r²SCAN+rVV10 is typically 20 to 30% too narrow, by our tests."], "structure": {"cell": {"a": 11.776, "c": 12.91}, "sites": [["Ca", "18f", 0.0298, 0.1842, 0.3942], ["Ca", "18f", 0.0313, 0.1975, 0.9016], ["P", "18f", 0.0462, 0.2708, 0.6912], ["N", "3a", 0, 0, 0], ["N", "3b", 0, 0, 0.5]], "relaxed_in": "r²SCAN+rVV10", "starting_structure": "a calculated one from the Alexandria database"}, "values": {"refractive_index_at_long_wavelengths": 2.49, "electronic_permittivity": 6.21, "refractive_index_at_589_nm": 2.87, "refractive_index_at_589_nm_by_polarisation": {"across c": 2.87, "along c": 2.85}, "birefringence_at_long_wavelengths": 0.013, "birefringence_at_589_nm": 0.028, "abbe_number": null, "onset_of_direct_absorption_at_1_per_μm_eV": 2.3, "onset_above_band_gap_eV": 0.26, "onset_of_direct_absorption_at_10_per_μm_eV": 2.67, "direct_absorption_at_589_nm_per_μm": 0, "efficiency_of_an_ideal_solar_cell_0.5_μm_thick_by_direct_absorption_percent": 14.2}, "ground_state": {"method": "r²SCAN+rVV10", "program": "dft", "energy_above_hull_meV_per_atom": 72, "magnetic_order": "none"}, "notes_on_the_results": {"notes": ["Every transition is moved up by 0.35 eV, which makes the least direct gap 2.25 eV, as in HSE06. The band gap in HSE06 is 2.04 eV, and without phonons nothing is absorbed between the two.", "The transition across r²SCAN+rVV10's least direct gap, at Γ, is allowed: its Kane energy 2|p|²/m is 2.23 eV, as a mean over polarisations (3.3 across c and 0.00 along c). That is summed over the 2 transitions within about 0.03 eV of the lowest.", "Some polarisation reaches 1 per μm at 2.28 eV, and at 2.41 eV all of them do, a spread of 0.13 eV. By axis, it is first reached at 2.28 eV across c and 2.41 eV along c.", "Up to 9 eV, the mean ε₂, smoothed, has a peak of 9.5 at 3.8 eV.", "The mean index rises by 0.4681 from 656 to 486 nm, for an Abbe number of 4.0, which doesn't count, since the crystal absorbs at or near those wavelengths.", "Sunlight (AM1.5G) offers 13.7 mA/cm² above the band gap of 2.04 eV, of which a film 500 nm thick on a mirror, with no reflection at its front, absorbs 8.9 by direct transitions. With only the radiative loss of a perfect absorber with that gap, a film's efficiency would be 14.2%."]}, "run_times": {"this_property": ["HSE06 single point with band energies (20 atoms, 3×3×3 k-mesh, bands at 3 k-points): 36 s on 16 vCPUs (AMD EPYC).", "r²SCAN+rVV10 single point with independent-particle optics, 2 runs (20 atoms, 54 k-points): 16 s (1 k-point for the optics, 96 empty bands) and 6.0 min (154 empty bands) on 16 vCPUs (AMD EPYC).", "Together these used 1.8 vCPU-hours."]}}